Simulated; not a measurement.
{"formula": "Sr3Ta6Si4O26", "space_group": "P-62m", "property": "spin–orbit splittings at the band edges", "method": {"name": "r²SCAN with spin–orbit coupling", "program": "dft", "known_error": "In our tests on 11 semiconductors with no atom heavier than tellurium, r²SCAN's split-off energies were typically 5% under the measured ones (in Carrier and Wei, arXiv:cond-mat/0403409), while its gaps are usually too narrow, and its spin splittings have had only one test against measurement (Sakano et al., arXiv:1205.3005)."}, "notes": ["The bands, and so the gap, were made self-consistent with spin–orbit coupling, with no atom moved.", "The remaining notes are on the crystal's structure and ground state.", "In a wide-gap oxide of Ti, V, Nb, Ta, Mo or W, the gap in r²SCAN is typically 0 to 15% below the measured edge of absorption, by our tests."], "values": {"r²SCAN_gap_without_the_coupling_eV": 3.73, "r²SCAN_gap_with_the_coupling_eV": 3.69, "valence_top_at": "Γ", "conduction_bottom_at": "Γ", "valence_spin_splitting_meV": 0, "valence_spin_splitting_coefficient_α_eV_Å": "under 0.05", "conduction_spin_splitting_meV": 0, "conduction_spin_splitting_coefficient_α_eV_Å": "under 0.05"}, "structure": {"cell": {"a": 8.932, "c": 7.633}, "sites": [["Sr", "3f", 0.3993, 0, 0], ["Ta", "6i", 0.7616, 0, 0.255], ["Si", "4h", "1/3", "2/3", 0.2891], ["O", "2d", "1/3", "2/3", 0.5], ["O", "3f", 0.7848, 0, 0], ["O", "3g", 0.713, 0, 0.5], ["O", "6i", 0.187, 0, 0.2713], ["O", "12l", 0.1774, 0.6868, 0.2061]], "relaxed_in": "r²SCAN", "starting_structure": "a measured one from the Crystallography Open Database"}, "ground_state": {"method": "r²SCAN", "program": "dft", "energy_above_hull_meV_per_atom": 5, "magnetic_order": "none"}, "notes_on_the_results": {"notes": ["Without the coupling, neither edge is a threefold level that lies clear of the other bands, so no split-off energy is given.", "Spins at the valence edge: the band's two branches lie within 1 meV of each other. Near Γ they have no splitting that is linear in k, or one with a coefficient under 0.05 eV Å.", "Spins at the conduction edge: the band's two branches lie within 1 meV of each other. Near Γ they have no splitting that is linear in k, or one with a coefficient under 0.05 eV Å."]}, "run_times": {"this_property": ["r²SCAN+SOC single point with band energies (39 atoms, 3×3×3 k-mesh, with a search for the band edges over many further k-points): 1.9 min on 16 vCPUs (AMD EPYC)."]}}